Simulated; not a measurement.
{"formula": "Cs3Nd2ErS6", "space_group": "C2/m", "property": "Bader charges", "method": {"name": "r²SCAN+rVV10, with Bader's analysis of the density", "program": "our DFT code", "known_error": "In our tests on ten compounds of lanthanides with 4f in the core, our DFT code's charge on the lanthanide was 0.03 to 0.08 e higher than VASP's, and no other element's differed by more."}, "notes": ["A Bader charge is not an oxidation state: in a salt it's usually smaller, and in an alloy it also counts how the atoms share the space.", "Our own script averages the atoms' charges, and gives any maximum of the density on a bond between two like atoms of a non-metal or metalloid to those atoms.", "The remaining notes are on the crystal's structure and ground state.", "Nd and Er are calculated as trivalent, with their 4f electrons held in the core, so those moments and levels are left out. Their PAW files are pslibrary's, regenerated with an added f projector that was set by agreement with VASP.", "The gap in r²SCAN+rVV10 is usually too narrow, but the 4f levels that are left out, above all Pr's and Tb's, can really lie inside a wide gap, and make the real one narrower still."], "structure": {"cell": {"a": 7.176, "b": 12.43, "c": 8.391, "beta": 106.56}, "sites": [["Cs", "2a", 0, 0, 0], ["Cs", "4g", 0, 0.3313, 0], ["Nd", "4h", 0, 0.1665, 0.5], ["Er", "2d", 0, 0.5, 0.5], ["S", "4i", 0.2402, 0, 0.6866], ["S", "8j", 0.223, 0.339, 0.6857]], "relaxed_in": "r²SCAN+rVV10", "starting_structure": "a calculated one from the Alexandria database"}, "values": {"mean_charges_e": {"Cs": 0.79, "Nd": 1.96, "Er": 1.98, "S": -1.38}, "mean_basin_volumes_Å3": {"Cs": 35.8, "Nd": 19.3, "Er": 15.2, "S": 32.9}}, "ground_state": {"method": "r²SCAN+rVV10", "program": "our DFT code", "energy_above_hull_meV_per_atom": 8, "magnetic_order_without_4f_moments": "none"}, "run_times": {"this_property": ["Our DFT code, r²SCAN+rVV10 single point with Bader charges (12 atoms, 108 k-points): 8 s on 16 vCPUs (AMD EPYC)."]}}